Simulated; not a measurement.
{"series": "Sb on W's site in different crystals", "what_changes": "the host, in order of its band gap", "about": "These values are gathered from the members' own records, and the series may have further members that aren't given here. A pair of members is compared in the methods that have both. The methods disagree on it if two put it in opposite orders, each by more than any stated margin, and it's otherwise too close to tell if one is within that margin. Signs are counted likewise. A percentage is null where the mean size is within the margin. Agreement between methods doesn't show that they're right.", "quantities": [{"quantity": "the acceptor level, at which it turns negative, in eV above the valence-band top", "methods_and_checks": ["Each member is one guest atom in a supercell at one k-point, corrected for the cell's size, and usually by a larger cell in r²SCAN, which in narrow gaps has four. With VASP its structures were searched for in PBEsol and relaxed in r²SCAN, with rVV10 where that is named. The hybrids HSE06 and DD-RSH-CAM, in our DFT code, start mainly from those and from each other's, and r²SCAN's levels are set against HSE06's band edges, so the three aren't independent. Spin–orbit coupling is left out. Where an element has several sites, members may be on different ones. A value that isn't settled is left out, and the members' own records have further doubts. On 104 measured levels r²SCAN was 14% of the gap off on average, which passed our mark. It missed on 3d metals on a site and in Ge. On 105 measured levels HSE06 was 13% of the gap off on average, which passed our mark. It missed on 3d metals on a site, on interstitials and in Ge. On 98 measured levels DD-RSH-CAM was 16% of the gap off on average, which passed our mark. It missed on 3d metals on a site, on interstitials, in Ge, on single acceptors, on interstitial hydrogen and on 3d metals. The tests of the method as it's run here weren't blind: the calculation, and our rules for which values count, were refined after results on those cases had been seen, though nothing was fitted to them. In earlier blind tests against measurement, all three passed our mark on hydrogen and missed it on single donors, and r²SCAN passed it on 3d metals and missed it on single acceptors. A level in the gap is never negative, so the tally of signs says nothing here."], "members": [{"member": "WSe2 (P6_3/mmc)", "r²SCAN+rVV10": 0.51, "HSE06": 0.46, "DD-RSH-CAM": 0.49}, {"member": "WS2 (P6_3/mmc)", "r²SCAN+rVV10": 0.28, "HSE06": 0.15, "DD-RSH-CAM": 0.21}, {"member": "WO3 (P2_1/c)", "note": "It isn't settled in HSE06.", "r²SCAN": 0.95, "DD-RSH-CAM": 1.78}], "agreement": {"margin": 0.05, "all methods": {"on_each_member's_sign": {"agree": 3, "disagree": 0}, "on_each_pair's_order": {"agree": 1, "disagree": 0}}, "r²SCAN+rVV10 against DD-RSH-CAM": {"on_each_member's_sign": {"agree": 2, "disagree": 0}, "on_each_pair's_order": {"agree": 1, "disagree": 0}, "mean_difference": 0.045, "mean_absolute_difference_as_percent_of_the_mean_size": 12.9, "mean_absolute_difference_in_changes_between_members_as_percent_of_their_mean_size": 17.9}, "HSE06 against DD-RSH-CAM": {"on_each_member's_sign": {"agree": 2, "disagree": 0}, "on_each_pair's_order": {"agree": 1, "disagree": 0}, "mean_difference": -0.045, "mean_absolute_difference_as_percent_of_the_mean_size": 12.9, "mean_absolute_difference_in_changes_between_members_as_percent_of_their_mean_size": 10.7}}}, {"quantity": "formation energy from the elements at 0 K, with the Fermi level in mid-gap, in eV", "methods_and_checks": ["The guest comes from its element at 0 K, and any atom that it replaces returns to its own, so no compound limits their chemical potentials. The Fermi level is in the middle of HSE06's gap, and each method has its own lowest charge there. The elements have r²SCAN's structures and magnetic orders in each method, but for weak moments and moves worth under 0.05 eV, and any change that r²SCAN found in a larger supercell is added in each. Unless it's noted otherwise, the r²SCAN and rev-vdW-DF2 values are VASP's, shifted by our DFT code's difference from it on single points in r²SCAN. The HSE06 value comes from the same code and supercells as its levels, with no dispersion forces. The rev-vdW-DF2 value comes from single points in VASP on r²SCAN's structures and spins, at each charge within 0.5 eV of the lowest in r²SCAN. HSE06's and rev-vdW-DF2's formation energies haven't been checked against measurements."], "members": [{"member": "WSe2 (P6_3/mmc)", "note": "HSE06's value rests on elemental W, and a hybrid is poorly suited to a metal with partly filled d bands.", "r²SCAN+rVV10": 4.39, "HSE06": 4.54, "rev-vdW-DF2": 4.17}, {"member": "WS2 (P6_3/mmc)", "note": "HSE06's value rests on elemental W, and a hybrid is poorly suited to a metal with partly filled d bands.", "r²SCAN+rVV10": 5.37, "HSE06": 5.46, "rev-vdW-DF2": 5.18}, {"member": "WO3 (P2_1/c)", "note": "The shift of VASP's values is 0.45 eV upwards.", "r²SCAN": 5.19, "rev-vdW-DF2": 5.27}], "agreement": {"margin": 0.1, "all methods": {"on_each_member's_sign": {"agree": 3, "disagree": 0}, "on_each_pair's_order": {"agree": 1, "disagree": 0}}, "r²SCAN+rVV10 against rev-vdW-DF2": {"on_each_member's_sign": {"agree": 2, "disagree": 0}, "on_each_pair's_order": {"agree": 1, "disagree": 0}, "mean_difference": 0.205, "mean_absolute_difference_as_percent_of_the_mean_size": 4.4, "mean_absolute_difference_in_changes_between_members_as_percent_of_their_mean_size": 3.0}, "HSE06 against rev-vdW-DF2": {"on_each_member's_sign": {"agree": 2, "disagree": 0}, "on_each_pair's_order": {"agree": 1, "disagree": 0}, "mean_difference": 0.325, "mean_absolute_difference_as_percent_of_the_mean_size": 7.0, "mean_absolute_difference_in_changes_between_members_as_percent_of_their_mean_size": 8.9}}}]}